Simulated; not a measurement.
{"formula": "Ca2InAlF8", "space_group": "P2/m", "property": "band gap", "method": {"name": "HSE06, without phonons or spin–orbit coupling, but for the values that name the coupling", "program": "dft", "known_error": "In our tests on 31 oxides and halides of Zn, Cd, Ga, In, Ge, Sn or Sb, HSE06's gap was nearly always narrower than the measured one, by 0.55 eV on average."}, "notes": ["Coordinates of k are in the reciprocal axes of the conventional cell."], "values": {"band_gap_eV": 3.13, "gap_type": "indirect", "valence_top_at": "zone-boundary point k = (0.5, 0.5, −0.5)", "conduction_bottom_at": "zone-boundary point k = (0.5, 0, 0)", "least_direct_gap_eV": 3.58, "least_direct_gap_at": "zone-boundary point k = (0.5, 0.5, 0)", "band_gap_with_spin_orbit_eV": 3.12}, "structure": {"cell": {"a": 4.91, "b": 7.286, "c": 4.988, "beta": 90.58}, "sites": [["Ca", "2i", 0, 0.2583, 0], ["In", "1g", 0.5, 0, 0.5], ["Al", "1h", 0.5, 0.5, 0.5], ["F", "2m", 0.2268, 0, 0.8987], ["F", "2n", 0.244, 0.5, 0.7773], ["F", "4o", 0.3043, 0.326, 0.3283]], "relaxed_in": "r²SCAN", "starting_structure": "a calculated one from the Alexandria database"}, "ground_state": {"method": "r²SCAN", "program": "dft", "energy_above_hull_meV_per_atom": 118, "band_gap_eV": 2.44, "magnetic_order": "none"}, "notes_on_the_results": {"notes": ["The gap with spin–orbit coupling is HSE06's, less the 0.01 eV that the coupling takes from the gap in r²SCAN on this structure."]}, "run_times": {"this_property": ["HSE06 single point with band energies (12 atoms, 60 k-points, bands at 7 k-points): 18 s on 16 vCPUs (AMD EPYC).", "r²SCAN+SOC single point with band energies (12 atoms, 60 k-points, with a search for the band edges over many further k-points): 13 s on 16 vCPUs (AMD EPYC).", "Together these used 8.3 vCPU-minutes.", "Of these, the runs added for a study of the band edges with spin–orbit coupling (methods run: r²SCAN+SOC) used 3.5 vCPU-minutes.", "A calculation may also rest on runs that weren't added for it."]}}